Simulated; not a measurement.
{"formula": "Y2Ni2Rh5Zn", "space_group": "P4/mbm", "property": "Bader charges", "method": {"name": "r²SCAN, with Bader's analysis of the density", "program": "our DFT code", "known_error": "In our tests on over 100 crystals, our DFT code's and VASP's mean charges of an element differed by 0.01 e in the median, and by about 0.3 e at most, in perchlorates, where our DFT code's match a calculation with all the electrons."}, "notes": ["A Bader charge is not an oxidation state: in a salt it's usually smaller, and in an alloy it also counts how the atoms share the space.", "Our own script averages the atoms' charges, and gives any maximum of the density on a bond between two like atoms of a non-metal or metalloid to those atoms.", "Electrons between the atoms, as in an electride, count as an atom's unless the density has a maximum there."], "values": {"mean_charges_e": {"Y": 1.72, "Ni": -0.22, "Rh": -0.64, "Zn": 0.23}, "mean_basin_volumes_Å3": {"Y": 13.5, "Ni": 11.8, "Rh": 18.3, "Zn": 13.6}}, "structure": {"cell": {"a": 9.057, "c": 3.796}, "sites": [["Y", "4g", 0.1751, 0.6751, 0], ["Ni", "4g", 0.3765, 0.8765, 0], ["Rh", "2c", 0, 0.5, 0.5], ["Rh", "8j", 0.0661, 0.2052, 0.5], ["Zn", "2a", 0, 0, 0]], "relaxed_in": "r²SCAN", "starting_structure": "a calculated one from the Alexandria database"}, "ground_state": {"method": "r²SCAN", "program": "our DFT code", "energy_above_hull_meV_per_atom": 84, "magnetic_order": "none"}, "run_times": {"this_property": ["Our DFT code, r²SCAN single point with Bader charges (20 atoms, 288 k-points): 37 s on 16 vCPUs (Intel Xeon)."]}}